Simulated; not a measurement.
{"formula": "CuMg2AlSe4", "space_group": "I-42m", "property": "piezoelectric response", "method": {"name": "r²SCAN, from the Berry phases and stresses of strained cells, the Born charges and the vibrations at Γ, at 0 K", "program": "dft", "known_error": "In our tests of r²SCAN on three crystals like wurtzite, d₃₃ was 2 to 20% from the measured one, and a soft crystal's coefficients, or those whose electrons' and atoms' parts largely cancel, can be much further off."}, "notes": ["The coefficients are the independent ones of one domain, in Voigt's notation, with x along a and y in the plane of a and b. e is for a held strain, and d for a free crystal.", "The remaining notes are on the crystal's structure and ground state.", "r²SCAN puts Cu's and Ag's filled d levels too high, so such a compound's gap is typically 0.6 to 1.1 eV too narrow, and can close."], "caution": "Some of these results are doubtful; see the notes after them.", "values": {"largest_longitudinal_e_C_per_m2": 0.2, "largest_longitudinal_d_pC_per_N": 3.4, "largest_shear_d_pC_per_N": 7.2, "size_of_hydrostatic_d_pC_per_N": 0.0, "largest_longitudinal_g_mV_m_per_N": 49.8, "largest_thickness_coupling_k2_percent": 0.6, "largest_shear_thickness_coupling_k2_percent": 2.1, "largest_clamped_film_e31f_C_per_m2": 0.21, "largest_harvesting_figure_GPa": 0.7, "e_C_per_m2": {"e14": -0.21, "e36": -0.11}, "d_pC_per_N": {"d14": -7.2, "d36": -3.4}, "elastic_constants_GPa": {"C11": 75.3, "C12": 49.2, "C13": 49.7, "C33": 80.1, "C44": 29.1, "C66": 33.2}}, "structure": {"cell": {"a": 5.767, "c": 11.493}, "sites": [["Cu", "2a", 0, 0, 0], ["Mg", "4d", 0, 0.5, 0.25], ["Al", "2b", 0, 0, 0.5], ["Se", "8i", 0.2457, 0.2457, 0.3844]], "relaxed_in": "r²SCAN", "starting_structure": "a calculated one from the Alexandria database"}, "ground_state": {"method": "r²SCAN", "program": "dft", "energy_above_hull_meV_per_atom": 18, "magnetic_order": "none"}, "notes_on_the_results": {"notes": ["The longitudinal e is largest in size along (x, y, z) = (0.58, 0.58, 0.58), at −0.20 C/m². Of that, +0.57 comes from the electrons with the atoms held, and −0.77 from the atoms' shifts.", "A plate's most nearly longitudinal thickness vibration has a coupling k² of up to 0.6%, with the plate's normal along (x, y, z) = (0.58, 0.58, 0.58). Along it, the static permittivity with the cell held is 7.6, and the stiffness against stretching is 99 GPa. A shear thickness vibration's k² is up to 2.1%, with the normal along the lattice's [110]. Its motion is along (x, y, z) = (0.00, 0.00, 1.00), with an e of 0.21 C/m² in size and a stiffness at zero field of 29.1 GPa. The static permittivity along that normal is 7.7.", "In a film that its substrate holds in the plane, the transverse coefficient e₃₁,f, which is the charge on its faces for a stretch in the plane, is up to 0.21 C/m² in size, with the film's normal along (x, y, z) = (0.57, 0.57, 0.59). With that normal, e₃₁,f is +0.21 C/m² for a stretch along (x, y, z) = (−0.42, −0.42, 0.81), against +0.15 for one across that. Of the +0.21, −0.51 comes from the electrons with the atoms held, and +0.72 from the atoms' shifts. The harvesting figure e₃₁,f²/ε is up to 0.7 GPa, with the normal along (x, y, z) = (0.57, 0.57, 0.59), where the film's relative permittivity is 7.7.", "In size, the largest longitudinal d is 3.4 pC/N, along (x, y, z) = (0.58, 0.58, 0.58). The largest voltage coefficient g of a plate with electrodes on its faces, which is d over the free crystal's permittivity, both along its normal, is 49.8 mV m/N, along (x, y, z) = (0.57, 0.57, 0.58). The largest shear coefficient of any cut is 7.2 pC/N in size, with the field along a, and the shear in the plane normal to the field. The crystal isn't polar, so an equal pressure on all sides gives no polarisation.", "The electrons' and the atoms' parts largely cancel, so e and the figures that follow from it are rough."]}, "run_times": {"this_property": ["r²SCAN DFPT Γ-point phonons, permittivity and Born charges with their ground state (8 atoms, 75 k-points, 75-point k-mesh for the density and further k-points of its own for the field's response): 34 s on 16 vCPUs (AMD EPYC).", "r²SCAN single point with Berry-phase polarisation, 5 runs (8 atoms, 6×6×6 k-mesh): 27 to 46 s each on 4 vCPUs (AMD EPYC), summing to 3.4 min.", "Together these used 23 vCPU-minutes."]}}